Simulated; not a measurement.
{"formula": "CeHg2F8", "space_group": "I-42m", "property": "band gap", "method": {"name": "HSE06, without phonons or spin–orbit coupling, but for the values that name the coupling", "program": "dft", "known_error": "In our three tests on gaps that end in an empty f level, HSE06 without spin–orbit coupling lay 0 to 1.1 eV above the measured optical gap."}, "notes": ["HSE06's band edges were sought on its k-mesh, at points where the ground state's bands lie at or near their edges, and where its own levels pointed to a narrower gap. So a place that symmetry doesn't fix is usually taken from those bands, and is only rough.", "The change that spin–orbit coupling makes to the gap is from HSE06 made self-consistent with it.", "Coordinates of k are in the reciprocal axes of the conventional cell."], "structure": {"cell": {"a": 5.389, "c": 11.653}, "sites": [["Ce", "2a", 0, 0, 0], ["Hg", "4e", 0, 0, 0.3244], ["F", "8i", 0.1808, 0.1808, 0.1672], ["F", "8i", 0.2285, 0.2285, 0.4429]], "relaxed_in": "r²SCAN", "starting_structure": "a calculated one, made by putting other elements into a structure from the Materials Project or the Crystallography Open Database and relaxing it with the learned potential PET-OMat"}, "values": {"band_gap_eV": 3.67, "gap_type": "indirect", "valence_top_at": "near k = (0.33, 0, 1)", "conduction_bottom_at": "zone-boundary point k = (0.5, 0.5, 0)", "least_direct_gap_eV": 3.71, "least_direct_gap_at": "near k = (0.33, 0, 1)", "band_gap_with_spin_orbit_eV": 3.42, "gap_type_with_spin_orbit": "indirect, but nearly direct", "least_direct_gap_with_spin_orbit_eV": 3.44}, "ground_state": {"method": "r²SCAN", "program": "dft", "energy_above_hull_meV_per_atom": 29, "band_gap_eV": 2.08, "band_gap_with_spin_orbit_eV": 1.83, "magnetic_order": "none"}, "run_times": {"this_property": ["HSE06 single point with band energies, 2 runs (11 atoms): 13 s (3×3×3 k-mesh, bands at 3 k-points) and 62 s (75 k-points, bands at 6 k-points) on 16 vCPUs.", "HSE06+SOC single point with band energies (11 atoms, 3×3×3 k-mesh, bands at 3 k-points): 2.1 min on 16 vCPUs (Intel Xeon 6975P-C).", "Together these used 53 vCPU-minutes."]}}